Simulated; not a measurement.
{"series": "Core levels after adsorption of Ti(NMe2)4 on bare oxides", "what_changes": "the oxide", "about": "These values are gathered from the members' own records, and the series may have further members that aren't given here. A pair of members is compared in the methods that have both. The methods disagree on it if two put it in opposite orders, each by more than any stated margin, and it's otherwise too close to tell if one is within that margin. Signs are counted likewise. A percentage is null where the mean size is within the margin. Agreement between methods doesn't show that they're right.", "quantities": [{"quantity": "Ti 2p3/2 binding energy from the clean face's vacuum level, in eV", "methods_and_checks": ["Plane-wave PAW DFT in VASP 6.6.1, as the difference of total energies with and without a core hole, corrected on a surface for the hole's periodic images. Each functional takes the same structure, which r²SCAN+rVV10 in our DFT code relaxed, mostly from a learned potential's proposal. Each element's binding energies are tied to one measured line, so the functionals' agreement on their size shows little, and it's their changes between members that test them. The runs have a frozen core, and on our test molecules r²SCAN's 2p shifts of Al, Si, P and S were on average 6 to 7% larger than all-electron PySCF's, by up to 0.6 eV, and some metals' were off by as large a share or more. A small shift whose initial- and final-state parts nearly cancel can be off by a larger one. A member with unlike atoms of an element gives the sort that its note names. Unless the quantity names an element, that atom can be of another element from one member to the next, as the one that binds comes first. Outside metals each face has its own zero, its vacuum level, so a change of binding energy between faces includes that of their potentials, and spectra wouldn't show it as it stands. Members can differ in their site and coverage, and their own records have the known errors."], "members": [{"member": "bare MgO(100)", "note": "2p3/2 of Ti in Ti(NMe2)4, bonded to 4 N, and to O of the surface; its sort is unchecked against measurements", "r²SCAN": 460.69, "HSE06": 460.72, "PBEsol": 460.38}, {"member": "bare monoclinic ZrO₂(-111)", "note": "2p3/2 of Ti in Ti(NMe2)4, bonded to 4 N, and to 2 O of the surface; its sort is unchecked against measurements", "r²SCAN": 461.41, "HSE06": 461.43, "PBEsol": 461.13}], "agreement": {"margin": 0.1, "all methods": {"on_each_member's_sign": {"agree": 2, "disagree": 0}, "on_each_pair's_order": {"agree": 1, "disagree": 0}}, "HSE06 against r²SCAN": {"on_each_member's_sign": {"agree": 2, "disagree": 0}, "on_each_pair's_order": {"agree": 1, "disagree": 0}, "mean_difference": 0.025, "mean_absolute_difference_as_percent_of_the_mean_size": 0.0, "mean_absolute_difference_in_changes_between_members_as_percent_of_their_mean_size": 1.4}, "PBEsol against r²SCAN": {"on_each_member's_sign": {"agree": 2, "disagree": 0}, "on_each_pair's_order": {"agree": 1, "disagree": 0}, "mean_difference": -0.295, "mean_absolute_difference_as_percent_of_the_mean_size": 0.1, "mean_absolute_difference_in_changes_between_members_as_percent_of_their_mean_size": 4.2}}}, {"quantity": "shift from free Ti(NMe2)4's Ti bonded to 4 N, in eV", "methods_and_checks": ["Plane-wave PAW DFT in VASP 6.6.1, as the difference of total energies with and without a core hole, corrected on a surface for the hole's periodic images. Each functional takes the same structure, which r²SCAN+rVV10 in our DFT code relaxed, mostly from a learned potential's proposal. Each element's binding energies are tied to one measured line, so the functionals' agreement on their size shows little, and it's their changes between members that test them. The runs have a frozen core, and on our test molecules r²SCAN's 2p shifts of Al, Si, P and S were on average 6 to 7% larger than all-electron PySCF's, by up to 0.6 eV, and some metals' were off by as large a share or more. A small shift whose initial- and final-state parts nearly cancel can be off by a larger one. A member with unlike atoms of an element gives the sort that its note names. Unless the quantity names an element, that atom can be of another element from one member to the next, as the one that binds comes first. Outside metals each face has its own zero, its vacuum level, so a change of binding energy between faces includes that of their potentials, and spectra wouldn't show it as it stands. Members can differ in their site and coverage, and their own records have the known errors."], "members": [{"member": "bare MgO(100)", "note": "2p3/2 of Ti in Ti(NMe2)4, bonded to 4 N, and to O of the surface; counted from free Ti(NMe2)4's Ti bonded to 4 N; its sort is unchecked against measurements", "r²SCAN": 0.12, "HSE06": 0.16, "PBEsol": 0.08}, {"member": "bare monoclinic ZrO₂(-111)", "note": "2p3/2 of Ti in Ti(NMe2)4, bonded to 4 N, and to 2 O of the surface; counted from free Ti(NMe2)4's Ti bonded to 4 N; its sort is unchecked against measurements", "r²SCAN": 0.84, "HSE06": 0.86, "PBEsol": 0.83}], "agreement": {"margin": 0.1, "all methods": {"on_each_member's_sign": {"agree": 1, "disagree": 0, "too_close_to_tell": 1}, "on_each_pair's_order": {"agree": 1, "disagree": 0}}, "HSE06 against r²SCAN": {"on_each_member's_sign": {"agree": 2, "disagree": 0}, "on_each_pair's_order": {"agree": 1, "disagree": 0}, "mean_difference": 0.03, "mean_absolute_difference_as_percent_of_the_mean_size": 6.3, "mean_absolute_difference_in_changes_between_members_as_percent_of_their_mean_size": 2.8}, "PBEsol against r²SCAN": {"on_each_member's_sign": {"agree": 1, "disagree": 0, "too_close_to_tell": 1}, "on_each_pair's_order": {"agree": 1, "disagree": 0}, "mean_difference": -0.025, "mean_absolute_difference_as_percent_of_the_mean_size": 5.2, "mean_absolute_difference_in_changes_between_members_as_percent_of_their_mean_size": 4.2}}}, {"quantity": "N 1s binding energy from the clean face's vacuum level, in eV", "methods_and_checks": ["Plane-wave PAW DFT in VASP 6.6.1, as the difference of total energies with and without a core hole, corrected on a surface for the hole's periodic images. Each functional takes the same structure, which r²SCAN+rVV10 in our DFT code relaxed, mostly from a learned potential's proposal. Each element's binding energies are tied to one measured line, so the functionals' agreement on their size shows little, and it's their changes between members that test them. The runs have a frozen core, and on our test molecules r²SCAN's 2p shifts of Al, Si, P and S were on average 6 to 7% larger than all-electron PySCF's, by up to 0.6 eV, and some metals' were off by as large a share or more. A small shift whose initial- and final-state parts nearly cancel can be off by a larger one. A member with unlike atoms of an element gives the sort that its note names. Unless the quantity names an element, that atom can be of another element from one member to the next, as the one that binds comes first. Outside metals each face has its own zero, its vacuum level, so a change of binding energy between faces includes that of their potentials, and spectra wouldn't show it as it stands. Members can differ in their site and coverage, and their own records have the known errors."], "members": [{"member": "bare MgO(100)", "note": "1s of N in Ti(NMe2)4, bonded to 2 C and Ti, and to Mg of the surface; the mean of 2 at 402.37 and 1 at 402.80 in r²SCAN; its sort is unchecked against measurements", "r²SCAN": 402.51, "HSE06": 402.54, "PBEsol": 402.66}, {"member": "bare monoclinic ZrO₂(-111)", "note": "1s of N in Ti(NMe2)4, bonded to 2 C and Ti, and to Zr of the surface; its sort is unchecked against measurements", "r²SCAN": 402.63, "HSE06": 402.73, "PBEsol": 402.82}], "agreement": {"margin": 0.1, "all methods": {"on_each_member's_sign": {"agree": 2, "disagree": 0}, "on_each_pair's_order": {"agree": 1, "disagree": 0}}, "HSE06 against r²SCAN": {"on_each_member's_sign": {"agree": 2, "disagree": 0}, "on_each_pair's_order": {"agree": 1, "disagree": 0}, "mean_difference": 0.065, "mean_absolute_difference_as_percent_of_the_mean_size": 0.0, "mean_absolute_difference_in_changes_between_members_as_percent_of_their_mean_size": 58.3}, "PBEsol against r²SCAN": {"on_each_member's_sign": {"agree": 2, "disagree": 0}, "on_each_pair's_order": {"agree": 1, "disagree": 0}, "mean_difference": 0.17, "mean_absolute_difference_as_percent_of_the_mean_size": 0.0, "mean_absolute_difference_in_changes_between_members_as_percent_of_their_mean_size": 33.3}}}, {"quantity": "shift from free Ti(NMe2)4's N bonded to 2 C and Ti, in eV", "methods_and_checks": ["Plane-wave PAW DFT in VASP 6.6.1, as the difference of total energies with and without a core hole, corrected on a surface for the hole's periodic images. Each functional takes the same structure, which r²SCAN+rVV10 in our DFT code relaxed, mostly from a learned potential's proposal. Each element's binding energies are tied to one measured line, so the functionals' agreement on their size shows little, and it's their changes between members that test them. The runs have a frozen core, and on our test molecules r²SCAN's 2p shifts of Al, Si, P and S were on average 6 to 7% larger than all-electron PySCF's, by up to 0.6 eV, and some metals' were off by as large a share or more. A small shift whose initial- and final-state parts nearly cancel can be off by a larger one. A member with unlike atoms of an element gives the sort that its note names. Unless the quantity names an element, that atom can be of another element from one member to the next, as the one that binds comes first. Outside metals each face has its own zero, its vacuum level, so a change of binding energy between faces includes that of their potentials, and spectra wouldn't show it as it stands. Members can differ in their site and coverage, and their own records have the known errors."], "members": [{"member": "bare MgO(100)", "note": "1s of N in Ti(NMe2)4, bonded to 2 C and Ti, and to Mg of the surface; the mean of 2 at -0.47 and 1 at -0.04 in r²SCAN; counted from free Ti(NMe2)4's N bonded to 2 C and Ti; its sort is unchecked against measurements", "r²SCAN": -0.32, "HSE06": -0.35, "PBEsol": -0.34}, {"member": "bare monoclinic ZrO₂(-111)", "note": "1s of N in Ti(NMe2)4, bonded to 2 C and Ti, and to Zr of the surface; counted from free Ti(NMe2)4's N bonded to 2 C and Ti; its sort is unchecked against measurements", "r²SCAN": -0.2, "HSE06": -0.17, "PBEsol": -0.18}], "agreement": {"margin": 0.1, "all methods": {"on_each_member's_sign": {"agree": 2, "disagree": 0}, "on_each_pair's_order": {"agree": 1, "disagree": 0}}, "HSE06 against r²SCAN": {"on_each_member's_sign": {"agree": 2, "disagree": 0}, "on_each_pair's_order": {"agree": 1, "disagree": 0}, "mean_difference": 0.0, "mean_absolute_difference_as_percent_of_the_mean_size": 11.5, "mean_absolute_difference_in_changes_between_members_as_percent_of_their_mean_size": 50.0}, "PBEsol against r²SCAN": {"on_each_member's_sign": {"agree": 2, "disagree": 0}, "on_each_pair's_order": {"agree": 1, "disagree": 0}, "mean_difference": 0.0, "mean_absolute_difference_as_percent_of_the_mean_size": 7.7, "mean_absolute_difference_in_changes_between_members_as_percent_of_their_mean_size": 33.3}}}, {"quantity": "C 1s binding energy from the clean face's vacuum level, in eV", "methods_and_checks": ["Plane-wave PAW DFT in VASP 6.6.1, as the difference of total energies with and without a core hole, corrected on a surface for the hole's periodic images. Each functional takes the same structure, which r²SCAN+rVV10 in our DFT code relaxed, mostly from a learned potential's proposal. Each element's binding energies are tied to one measured line, so the functionals' agreement on their size shows little, and it's their changes between members that test them. The runs have a frozen core, and on our test molecules r²SCAN's 2p shifts of Al, Si, P and S were on average 6 to 7% larger than all-electron PySCF's, by up to 0.6 eV, and some metals' were off by as large a share or more. A small shift whose initial- and final-state parts nearly cancel can be off by a larger one. A member with unlike atoms of an element gives the sort that its note names. Unless the quantity names an element, that atom can be of another element from one member to the next, as the one that binds comes first. Outside metals each face has its own zero, its vacuum level, so a change of binding energy between faces includes that of their potentials, and spectra wouldn't show it as it stands. Members can differ in their site and coverage, and their own records have the known errors."], "members": [{"member": "bare MgO(100)", "note": "1s of C in Ti(NMe2)4, bonded to 3 H and N; its sort is unchecked against measurements", "r²SCAN": 290.12, "HSE06": 290.13, "PBEsol": 290.1}, {"member": "bare monoclinic ZrO₂(-111)", "note": "1s of C in Ti(NMe2)4, bonded to 3 H and N; the mean of 7 at 290.31 and 1 at 290.65 in r²SCAN; its sort is unchecked against measurements", "r²SCAN": 290.35, "HSE06": 290.38, "PBEsol": 290.31}], "agreement": {"margin": 0.1, "all methods": {"on_each_member's_sign": {"agree": 2, "disagree": 0}, "on_each_pair's_order": {"agree": 1, "disagree": 0}}, "HSE06 against r²SCAN": {"on_each_member's_sign": {"agree": 2, "disagree": 0}, "on_each_pair's_order": {"agree": 1, "disagree": 0}, "mean_difference": 0.02, "mean_absolute_difference_as_percent_of_the_mean_size": 0.0, "mean_absolute_difference_in_changes_between_members_as_percent_of_their_mean_size": 8.7}, "PBEsol against r²SCAN": {"on_each_member's_sign": {"agree": 2, "disagree": 0}, "on_each_pair's_order": {"agree": 1, "disagree": 0}, "mean_difference": -0.03, "mean_absolute_difference_as_percent_of_the_mean_size": 0.0, "mean_absolute_difference_in_changes_between_members_as_percent_of_their_mean_size": 8.7}}}, {"quantity": "shift from free Ti(NMe2)4's C bonded to 3 H and N, in eV", "methods_and_checks": ["Plane-wave PAW DFT in VASP 6.6.1, as the difference of total energies with and without a core hole, corrected on a surface for the hole's periodic images. Each functional takes the same structure, which r²SCAN+rVV10 in our DFT code relaxed, mostly from a learned potential's proposal. Each element's binding energies are tied to one measured line, so the functionals' agreement on their size shows little, and it's their changes between members that test them. The runs have a frozen core, and on our test molecules r²SCAN's 2p shifts of Al, Si, P and S were on average 6 to 7% larger than all-electron PySCF's, by up to 0.6 eV, and some metals' were off by as large a share or more. A small shift whose initial- and final-state parts nearly cancel can be off by a larger one. A member with unlike atoms of an element gives the sort that its note names. Unless the quantity names an element, that atom can be of another element from one member to the next, as the one that binds comes first. Outside metals each face has its own zero, its vacuum level, so a change of binding energy between faces includes that of their potentials, and spectra wouldn't show it as it stands. Members can differ in their site and coverage, and their own records have the known errors."], "members": [{"member": "bare MgO(100)", "note": "1s of C in Ti(NMe2)4, bonded to 3 H and N; counted from free Ti(NMe2)4's C bonded to 3 H and N (the mean of 8 such atoms, at 290.83 eV in r²SCAN, which lie from 290.77 to 290.88); its sort is unchecked against measurements", "r²SCAN": -0.71, "HSE06": -0.72, "PBEsol": -0.7}, {"member": "bare monoclinic ZrO₂(-111)", "note": "1s of C in Ti(NMe2)4, bonded to 3 H and N; the mean of 7 at -0.52 and 1 at -0.18 in r²SCAN; counted from free Ti(NMe2)4's C bonded to 3 H and N (the mean of 8 such atoms, at 290.83 eV in r²SCAN, which lie from 290.77 to 290.88); its sort is unchecked against measurements", "r²SCAN": -0.48, "HSE06": -0.48, "PBEsol": -0.49}], "agreement": {"margin": 0.1, "all methods": {"on_each_member's_sign": {"agree": 2, "disagree": 0}, "on_each_pair's_order": {"agree": 1, "disagree": 0}}, "HSE06 against r²SCAN": {"on_each_member's_sign": {"agree": 2, "disagree": 0}, "on_each_pair's_order": {"agree": 1, "disagree": 0}, "mean_difference": -0.005, "mean_absolute_difference_as_percent_of_the_mean_size": 0.8, "mean_absolute_difference_in_changes_between_members_as_percent_of_their_mean_size": 4.3}, "PBEsol against r²SCAN": {"on_each_member's_sign": {"agree": 2, "disagree": 0}, "on_each_pair's_order": {"agree": 1, "disagree": 0}, "mean_difference": 0.0, "mean_absolute_difference_as_percent_of_the_mean_size": 1.7, "mean_absolute_difference_in_changes_between_members_as_percent_of_their_mean_size": 8.7}}}, {"quantity": "shift from the substrate's own line, of a surface atom that the species has changed, in eV", "methods_and_checks": ["Plane-wave PAW DFT in VASP 6.6.1, as the difference of total energies with and without a core hole, corrected on a surface for the hole's periodic images. Each functional takes the same structure, which r²SCAN+rVV10 in our DFT code relaxed, mostly from a learned potential's proposal. Each element's binding energies are tied to one measured line, so the functionals' agreement on their size shows little, and it's their changes between members that test them. The runs have a frozen core, and on our test molecules r²SCAN's 2p shifts of Al, Si, P and S were on average 6 to 7% larger than all-electron PySCF's, by up to 0.6 eV, and some metals' were off by as large a share or more. A small shift whose initial- and final-state parts nearly cancel can be off by a larger one. A member with unlike atoms of an element gives the sort that its note names. Unless the quantity names an element, that atom can be of another element from one member to the next, as the one that binds comes first. Outside metals each face has its own zero, its vacuum level, so a change of binding energy between faces includes that of their potentials, and spectra wouldn't show it as it stands. Members can differ in their site and coverage, and their own records have the known errors."], "members": [{"member": "bare MgO(100)", "note": "2p3/2 of surface Mg bonded to 5 O, and to N of the species; its sort is unchecked against measurements", "r²SCAN": 0.37, "HSE06": 0.43, "PBEsol": 0.34}, {"member": "bare monoclinic ZrO₂(-111)", "note": "3d5/2 of surface Zr bonded to 6 O, and to N of the species; its sort is unchecked against measurements", "r²SCAN": -0.31, "HSE06": -0.32, "PBEsol": -0.31}], "agreement": {"margin": 0.1, "all methods": {"on_each_member's_sign": {"agree": 2, "disagree": 0}, "on_each_pair's_order": {"agree": 1, "disagree": 0}}, "HSE06 against r²SCAN": {"on_each_member's_sign": {"agree": 2, "disagree": 0}, "on_each_pair's_order": {"agree": 1, "disagree": 0}, "mean_difference": 0.025, "mean_absolute_difference_as_percent_of_the_mean_size": 10.3, "mean_absolute_difference_in_changes_between_members_as_percent_of_their_mean_size": 10.3}, "PBEsol against r²SCAN": {"on_each_member's_sign": {"agree": 2, "disagree": 0}, "on_each_pair's_order": {"agree": 1, "disagree": 0}, "mean_difference": -0.015, "mean_absolute_difference_as_percent_of_the_mean_size": 4.4, "mean_absolute_difference_in_changes_between_members_as_percent_of_their_mean_size": 4.4}}}]}